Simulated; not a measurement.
{"formula": "K2ThRe2N6", "space_group": "C2/m", "property": "effective masses", "method": {"name": "r²SCAN without spin–orbit coupling or phonons, as the bare bands' conductivity masses, averaged over each edge's carriers at 300 K", "program": "The DFT code and BoltzTraP2 26.3.1", "known_error": "We have no test on the bands of thorium, whose masses depend strongly on the functional."}, "notes": ["A carrier's mass is the harmonic mean over directions.", "The distance to the next band is the least at one k-point, among the states within 0.1 eV of the edge.", "In reality an actinide's 5f bands are much changed by spin–orbit coupling and by correlation, which are left out, so the figures for any edge that is made of them are only a rough guide.", "Coordinates of k are in the reciprocal axes of the conventional cell.", "The remaining notes are on the crystal's structure and ground state.", "The gap in r²SCAN is typically 20 to 30% too narrow, by our tests."], "structure": {"cell": {"a": 10.8, "b": 6.239, "c": 7.373, "beta": 122.57}, "sites": [["K", "4i", 0.2064, 0, 0.6778], ["Th", "2a", 0, 0, 0], ["Re", "4i", 0.4564, 0, 0.2917], ["N", "4i", 0.2631, 0, 0.1524], ["N", "8j", 0.0336, 0.2615, 0.2626]], "relaxed_in": "r²SCAN", "starting_structure": "a calculated one from the Alexandria database"}, "values": {"electron_mass_mₑ": 0.81, "electron_masses_by_direction_mₑ": {"along b": 0.49, "along c": 0.65, "normal to the bc plane": 12}, "electron_density_of_states_mass_mₑ": 2.2, "effective_density_of_conduction_states_at_300_K_per_cm3": 8.1e+19, "conduction_bottom_at": "zone-boundary point k = (0.5, 0.5, 0)", "distance_to_the_next_conduction_band_eV": 0.92, "hole_mass_mₑ": 1.9, "hole_masses_by_direction_mₑ": {"along b": 1.1, "at 3° from a": 1.5, "at 3° from the normal to the ab plane": 22}, "hole_density_of_states_mass_mₑ": 3.6, "effective_density_of_valence_states_at_300_K_per_cm3": 1.7e+20, "valence_top_at": "near k = (0.12, 0, 0.23)", "distance_to_the_next_valence_band_eV": 0.13}, "ground_state": {"method": "r²SCAN", "program": "dft", "energy_above_hull_meV_per_atom": 44, "magnetic_order": "none"}, "run_times": {"this_property": ["r²SCAN single point with band energies, 2 runs (11 atoms, 45 k-points): 10 s (bands at 1 k-point) and 22 s (bands at 86 k-points) on 4 vCPUs (Intel Xeon).", "r²SCAN single point with band energies, 4 runs (11 atoms, 45 k-points): from 11 s to 20 s (both of those: bands at 320 k-points) on 16 vCPUs (Intel Xeon), summing to 57 s.", "BoltzTraP2, band interpolation and Boltzmann transport (11 atoms, 4 bands, 595 irreducible k-points): 6 s on 4 vCPUs (Intel Xeon).", "Together these used 18 vCPU-minutes."]}}